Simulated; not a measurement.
{"formula": "NiMnO3", "space_group": "R-3", "property": "surface energy and band edges", "of": {"face": "(1 0 -1 4)", "termination": "O, with 2 O at 0.70 Å beneath it as cut"}, "method": {"name": "r²SCAN+U (U = 2.4 eV on Ni and 1.7 eV on Mn) on a slab, with HSE06 for the band edges that are marked so", "program": "dft", "known_error": "Magnets with a gap are untested, and on ten faces of other crystals ionisation energies were on average 0.8 eV too low in r²SCAN and 0.4 eV off in HSE06, and up to 1.7 and 1.1 too low. No slab in those tests had a U."}, "notes": ["The slab was started in the crystal's magnetic order, and no other was tried at the face.", "The band edges are the crystal's own, and leave out the face's states in the gap.", "The moments are sizes, for each element's outermost atoms, however deep those lie. Each is within a sphere whose radius is about 0.4 of its atom's shortest bond, so a change in that bond at the face changes the value by that alone.", "The cut breaks 16.8 Ni–O (1.99 to 2.13 Å) and 5.6 Mn–O (1.92 Å) bonds per nm², for the two new faces together.", "With a U, the d or f electrons at a face may have several states, and no other was sought.", "The slab is bare and stoichiometric. A learned potential (PET-OMat) chose its cut and starting positions, from which r²SCAN+U relaxed it, with its middle held. A reconstruction may have been missed.", "The remaining notes are on the crystal's structure and ground state.", "In our tests on oxides, the gap in r²SCAN with a U missed measured ones by 0.5 eV on average, and was about as often too wide as too narrow.", "r²SCAN+U can choose the wrong magnetic order, or give one to a crystal that really has none."], "values": {"surface_energy_J_per_m2": 1.46, "ionisation_energy_eV": 7.33, "electron_affinity_eV": 5.11, "ionisation_energy_hse06_eV": 7.93, "electron_affinity_hse06_eV": 4.71, "gap_at_face_eV": 1.29, "filled_surface_states_above_valence_top_eV": 0.6, "empty_surface_states_below_conduction_bottom_eV": 0.34, "tensile_surface_stress_averaged_over_directions_N_per_m": 2.1, "outer_atoms_move_out_from_slab_middle_A": {"O": -0.07}, "moment_within_spheres_of_topmost_atoms_μB": {"Mn": 2.56, "Ni": 1.62}, "their_moment_within_spheres_in_the_crystal_μB": {"Mn": 2.57, "Ni": 1.66}}, "structure": {"cell": {"a": 4.908, "c": 13.618}, "sites": [["Ni", "6c", 0, 0, 0.1441], ["Mn", "6c", 0, 0, 0.3433], ["O", "18f", 0.0192, 0.3148, 0.2554]], "relaxed_in": "r²SCAN+U (U = 2.4 eV on Ni and 1.7 eV on Mn)", "starting_structure": "a calculated one from the Materials Project", "slab": {"atoms": 60, "thickness_A": 15.9, "surface_cell": {"a": 4.91, "b": 7.26, "gamma": 90.0}}}, "ground_state": {"method": "r²SCAN+U", "program": "dft", "energy_above_hull_meV_per_atom": 0, "magnetic_order": "ferrimagnetic"}, "run_times": {"this_property": ["The learned potential PET-OMat, first guess at the structure, which DFT may not use (10 atoms): 10 s on 4 vCPUs (AMD EPYC).", "The learned potential PET-OMat, screening and relaxations of candidate slabs, 3 runs (at most 96 atoms): from 51 s (1 face) to 4.2 min (14 faces) on 16 vCPUs (Intel Xeon), summing to 5.9 min.", "r²SCAN+U relaxation in a fixed cell, 6 runs (spin-polarised, cell with vacuum): from 15 s (30 atoms, 16 k-points, 5 steps) to 53 s (60 atoms, 12 k-points, 4 steps) on 16 vCPUs (AMD EPYC), summing to 3.3 min.", "r²SCAN+U single point, 8 runs (spin-polarised, cell with vacuum): from 10 s (30 atoms, 25 k-points) to 64 s (50 atoms, 20 k-points) on 16 vCPUs (AMD EPYC), summing to 3.9 min.", "r²SCAN+U single point, 4 runs (spin-polarised): from 16 s (10 atoms, 150 k-points) to 18 s (10 atoms, 140 k-points) on 4 vCPUs (AMD EPYC), summing to 68 s.", "r²SCAN+U single point with band energies, 3 runs (spin-polarised, cell with vacuum): from 50 s (50 atoms, 25 k-points, bands at 14 k-points) to 2.5 min (60 atoms, 15 k-points, bands at 29 k-points) on 16 vCPUs (AMD EPYC), summing to 4.9 min.", "r²SCAN+U single point with band energies (10 atoms, 81 k-points, bands at 1 k-point, spin-polarised): 7 s on 4 vCPUs (AMD EPYC).", "HSE06 single point with band energies (10 atoms, 81 k-points, bands at 6 k-points, spin-polarised): 23 s on 16 vCPUs (AMD EPYC).", "HSE06 single point, 3 runs (spin-polarised, cell with vacuum): from 6.8 min (30 atoms, 9 k-points) to 16 min (40 atoms, 6 k-points) on 16 vCPUs (AMD EPYC), summing to 33 min.", "Together these used 14 vCPU-hours.", "These runs were for 3 cuts of its faces together."]}}